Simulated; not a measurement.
{"material": "Ti on H-terminated diamond(110)", "family": "contacts to diamond", "design": {"semiconductor": "diamond", "face": "(110)", "contact": "Ti", "termination": "H"}, "name": "Ti on H-terminated diamond(110)", "semiconductor": "diamond", "semiconductor_face": "(110)", "contact": "Ti", "contact_structure": "hcp", "contact_space_group": "P6_3/mmc", "spin": "none, so any magnetic order is left out", "terminating_element": "H", "segregated_element": null, "method": "Periodic cells of alternating semiconductor and contact, each with two interfaces and its own orientation of the contact, which takes the strain. The learned potential PET-MAD chose each cell's endings and arrangement. Our DFT code then relaxed all but the semiconductor's middle in r²SCAN (PAW, 480 eV). A barrier joins r²SCAN's Fermi level to the bulk's HSE06 band edges through the electrostatic potential in that middle, with spin–orbit coupling in the valence edge. It and the interface energy are means of the cell's two interfaces. The interface energy is against the bulk semiconductor and the strained contact, whose strain energy is the learned potential's, at the chemical potentials given, which are in the middle of any range that is left free, and against the pure element for any added atoms. That with no reservoir has each cell at the potentials that favour it least, of those that the two crystals allow. A relaxation has settled once its forces are under 0.12 eV/Å and the next step promises under 0.03 eV, or once they are under 0.35 eV/Å and two steps have gained under 0.03 eV.", "check_against_measurements": {"summary": "This method failed its comparison with measurements on such contacts. Against published hole barriers of 38 contacts on bare or terminated diamond, it was 0.62 eV off (root mean square), and 0.31 eV too high on average. The difference between two contacts or terminations was 0.66 eV off, which ties with the 0.67 eV of predicting none. Compounds and interface energies are unchecked. That comparison came before terminated faces were made to keep their order, and a rerun of most of those cases was no better. The calculated gap is 5.30 eV, against a measured 5.47 (as quoted by Baumann and Nemanich, Journal of Applied Physics 83, 2072, 1998). So these values are this method's, and aren't known to be a real contact's.", "properties": {}}, "notes": ["every interface is clean and at 0 K; the search lets the outer 3 to 4 Å of each crystal mix, which for a reactive metal can take up most or all of the contact, as that may be only 11 Å thick", "the search is short and can miss the lowest arrangement, and the barriers have no image lowering or band bending", "the k-mesh is shifted to leave out the zone's centre, so states at a band's very edge aren't sampled; a negative barrier means that the Fermi level lies in the band, and its size is rough", "VASP supplied the band edges' small steps from the k-mesh to the true extrema, and the spin–orbit shift", "each face has one terminating atom for each of its outer atoms, and the search favoured arrangements that keep that layer on it under the contact"], "caution": "Some of these results are doubtful; see the notes after them.", "electron_barrier_eV": 4.88, "hole_barrier_eV": 0.42, "hse06_band_gap_eV": 5.3, "interface_energy_J_per_m2": 1.27, "interface_energy_with_no_reservoir_J_per_m2": 1.27, "values_are": "means over the cells", "cells_without_a_result": 0, "barrier_standard_error_eV": 0.08, "barrier_standard_error_is": "from the 0.14 eV by which such a contact's cells usually scatter", "chemical_potentials_against_the_elements_eV": {"C": 0.0, "Ti": 0.0}, "cells": [{"contact_face": "(0001)", "contact_strains_percent": [4.0, -0.9], "area_angstrom2": 53.8, "formula": "C156H24Ti42", "electron_barrier_eV": 4.89, "hole_barrier_eV": 0.41, "interface_energy_J_per_m2": 1.22, "k_mesh": [6, 4, 1], "largest_force_eV_per_angstrom": 0.335, "relaxation_settled": true, "thickest_mixed_layer_angstrom": 0.0, "contact_atoms": 42, "contact_atoms_over_3.6_angstrom_from_the_semiconductors": 42, "structure_from_the_learned_potential": {"lattice_angstrom": [[-5.035, 0.0, 0.0], [-2.518, -10.682, 0.0], [-0.802, 4.629, 33.942]], "species": ["Ti", "Ti", "Ti", "Ti", "Ti", "Ti", "Ti", "Ti", "Ti", "Ti", "Ti", "Ti", "Ti", "Ti", "H", "H", "H", "H", "H", "H", "H", "H", "H", "H", "H", "H", "C", "C", "C", "C", "C", "C", "C", "C", "C", "C", "C", "C", "C", "C", "C", "C", "C", "C", "C", "C", "C", "C", "C", "C", "C", "C", "C", "C", "C", "C", "C", "C", "C", "C", "C", "C", "C", "C", "C", "C", "C", "C", "C", "C", "C", "C", "C", "C", "C", "C", "C", "C", "C", "C", "C", "C", "C", "C", "C", "C", "C", "C", "C", "C", "C", "C", "C", "C", "C", "C", "C", "C", "C", "C", "C", "C", "C", "C", "C", "C", "C", "C", "C", "C", "C", "C", "C", "C", "C", "C", "C", "C", "C", "C", "C", "C", "C", "C", "C", "C", "C", "C", "C", "C", "C", "C", "C", "C", "C", "C", "C", "C", "C", "C", "C", "C", "C", "C", "C", "C", "C", "C", "C", "C", "C", "C", "C", "C", "C", "C", "C", "C", "C", "C", "C", "C", "C", "C", "C", "C", "C", "C", "C", "C", "C", "C", "C", "C", "C", "C", "C", "C", "C", "C", "C", "C", "H", "H", "H", "H", "H", "H", "H", "H", "H", "H", "H", "H", "Ti", "Ti", "Ti", "Ti", "Ti", "Ti", "Ti", "Ti", "Ti", "Ti", "Ti", "Ti", "Ti", "Ti", "Ti", "Ti", "Ti", "Ti", "Ti", "Ti", "Ti", "Ti", "Ti", "Ti", "Ti", "Ti", "Ti", "Ti"], "cartesian_positions_angstrom": [[-6.802, -7.834, -14.093], [-4.26, -6.3, -14.108], [-4.248, -9.389, -14.108], [-4.252, -3.271, -14.087], [-1.761, -1.744, -14.095], [-4.257, -0.179, -14.086], [-1.742, -4.781, -14.068], [-5.019, -7.839, -11.99], [-5.023, -1.726, -11.961], [-5.006, -4.785, -11.934], [-2.52, -6.306, -11.925], [-2.515, -9.347, -11.914], [-2.496, -0.202, -11.946], [-2.504, -3.245, -11.908], [-1.249, -2.1, -9.07], [-5.031, -0.579, -9.076], [-3.774, -2.104, -9.073], [-3.776, -9.22, -9.076], [-6.284, -9.219, -9.076], [-2.512, -4.142, -9.069], [-2.512, -0.586, -9.072], [-6.291, -5.651, -9.072], [-5.027, -4.145, -9.07], [-5.036, -7.704, -9.078], [-3.777, -5.658, -9.07], [-2.518, -7.696, -9.064], [-3.772, -2.694, -8.145], [-1.251, -2.694, -8.145], [-2.514, -10.666, -8.152], [-5.029, -10.665, -8.15], [-6.29, -9.815, -8.153], [-3.771, -9.813, -8.151], [-2.512, -3.545, -8.146], [-6.29, -6.25, -8.15], [-5.036, -7.11, -8.15], [-5.029, -3.548, -8.147], [-3.779, -6.253, -8.145], [-2.515, -7.1, -8.14], [-2.513, -0.896, -6.92], [-3.772, -1.779, -6.92], [-5.029, -0.895, -6.92], [-1.253, -1.776, -6.921], [-5.028, -4.46, -6.918], [-1.252, -5.342, -6.918], [-5.032, -8.022, -6.92], [-6.292, -8.903, -6.924], [-3.771, -8.901, -6.919], [-2.513, -8.017, -6.914], [-2.508, -4.455, -6.917], [-3.767, -5.34, -6.916], [0.004, -0.003, -5.663], [-5.031, -3.562, -5.664], [-2.511, -0.0, -5.664], [-2.517, -7.12, -5.659], [-5.031, -7.128, -5.663], [-2.513, -3.563, -5.662], [-1.255, -2.669, -5.663], [-3.772, -2.67, -5.661], [-6.29, -6.234, -5.66], [-3.769, -9.792, -5.66], [-3.776, -6.231, -5.657], [-6.291, -9.794, -5.664], [-5.036, -4.45, -4.406], [-5.035, -8.013, -4.403], [-2.515, -8.013, -4.406], [-5.035, -0.89, -4.406], [-2.516, -4.449, -4.404], [-3.775, -8.901, -4.404], [-2.514, -0.89, -4.406], [-3.775, -5.338, -4.404], [-6.292, -8.905, -4.408], [-3.774, -1.778, -4.405], [-1.257, -1.781, -4.406], [-1.259, -5.34, -4.405], [0.0, 0.0, -3.147], [-1.259, -2.67, -3.147], [-2.518, -7.121, -3.147], [-3.777, -9.792, -3.147], [-2.518, 0.0, -3.147], [-3.777, -2.67, -3.147], [-5.036, -7.121, -3.147], [-6.294, -9.792, -3.147], [-5.036, -3.561, -3.147], [-6.294, -6.231, -3.147], [-2.518, -3.561, -3.147], [-3.777, -6.231, -3.147], [-6.294, -8.902, -1.888], [-5.036, -0.89, -1.888], [-1.259, -5.341, -1.888], [-2.518, -8.011, -1.888], [-3.777, -8.902, -1.888], [-2.518, -0.89, -1.888], [-3.777, -5.341, -1.888], [-5.036, -8.011, -1.888], [-3.777, -1.78, -1.888], [-5.036, -4.451, -1.888], [-1.259, -1.78, -1.888], [-2.518, -4.451, -1.888], [-5.036, -7.121, -0.629], [-6.294, -9.792, -0.629], [-5.036, -3.561, -0.629], [-6.294, -6.231, -0.629], [-2.518, -7.121, -0.629], [-3.777, -9.792, -0.629], [-2.518, -3.561, -0.629], [-3.777, -6.231, -0.629], [-2.518, 0.0, -0.629], [-3.777, -2.67, -0.629], [0.0, 0.0, -0.629], [-1.259, -2.67, -0.629], [-3.777, -5.341, 0.629], [-5.036, -8.011, 0.629], [-3.777, -1.78, 0.629], [-5.036, -4.451, 0.629], [-6.294, -5.341, 0.629], [-2.518, -8.011, 0.629], [-1.259, -1.78, 0.629], [-2.518, -4.451, 0.629], [-3.777, -8.902, 0.629], [-2.518, -0.89, 0.629], [-6.294, -8.902, 0.629], [-5.036, -0.89, 0.629], [-2.518, -3.561, 1.888], [-3.777, -6.231, 1.888], [-2.518, 0.0, 1.888], [-3.777, -2.67, 1.888], [-5.036, -3.561, 1.888], [-6.294, -6.231, 1.888], [0.0, 0.0, 1.888], [-1.259, -2.67, 1.888], [-2.518, -7.121, 1.888], [-3.777, -9.792, 1.888], [-5.036, -7.121, 1.888], [-6.294, -9.792, 1.888], [-1.259, -1.78, 3.147], [-2.518, -4.451, 3.147], [-3.777, -8.902, 3.147], [-2.518, -0.89, 3.147], [-3.777, -1.78, 3.147], [-5.036, -4.451, 3.147], [-6.294, -8.902, 3.147], [-5.036, -0.89, 3.147], [-1.259, -5.341, 3.147], [-2.518, -8.011, 3.147], [-3.777, -5.341, 3.147], [-5.036, -8.011, 3.147], [-2.515, -7.122, 4.405], [-6.296, -9.793, 4.405], [-6.29, -6.235, 4.403], [-2.516, -3.56, 4.406], [-3.774, -6.232, 4.404], [-5.032, -3.565, 4.408], [-2.518, -10.684, 4.408], [-5.037, -10.685, 4.408], [-5.031, -7.125, 4.407], [-1.255, -2.672, 4.403], [-3.778, -9.795, 4.404], [-3.776, -2.67, 4.404], [-5.036, -4.461, 5.662], [-2.516, -8.016, 5.661], [-2.517, -4.454, 5.662], [-3.774, -5.338, 5.662], [-1.261, -5.342, 5.662], [-6.294, -8.901, 5.664], [-5.036, -0.895, 5.666], [-5.035, -8.017, 5.668], [-2.516, -0.897, 5.666], [-3.775, -8.899, 5.663], [-1.257, -1.781, 5.664], [-3.777, -1.777, 5.664], [-2.513, -10.659, 6.891], [-5.036, -3.542, 6.883], [-2.517, -3.543, 6.892], [-3.778, -6.248, 6.89], [-3.776, -2.693, 6.891], [-6.296, -6.254, 6.89], [-2.521, -7.101, 6.888], [-6.292, -9.806, 6.896], [-1.258, -2.691, 6.892], [-5.035, -7.102, 6.895], [-5.036, -10.661, 6.89], [-3.775, -9.814, 6.891], [-2.518, -4.135, 7.819], [-3.778, -5.654, 7.815], [-5.036, -4.134, 7.808], [-3.775, -2.104, 7.819], [-6.294, -5.662, 7.815], [-2.519, -0.578, 7.813], [-1.258, -2.103, 7.821], [-6.286, -9.211, 7.82], [-5.028, -0.574, 7.814], [-3.777, -9.221, 7.816], [-2.52, -7.693, 7.814], [-5.034, -7.692, 7.824], [-2.544, -3.207, 10.609], [-2.525, -6.258, 10.642], [-2.537, -0.165, 10.66], [-2.528, -9.307, 10.646], [-5.056, -1.678, 10.66], [-5.055, -7.802, 10.675], [-5.063, -4.745, 10.661], [-3.282, -4.724, 12.787], [-0.79, -3.204, 12.79], [-3.286, -1.698, 12.799], [-0.772, -0.138, 12.806], [-3.284, -7.777, 12.802], [-5.811, -6.269, 12.813], [-5.814, -9.325, 12.815], [-2.54, -6.262, 15.184], [-5.05, -4.731, 15.178], [-2.532, -3.212, 15.18], [-2.535, -9.304, 15.193], [-5.046, -7.798, 15.194], [-5.05, -1.684, 15.184], [-2.537, -0.166, 15.186], [-5.822, -6.264, 17.457], [-3.302, -4.732, 17.458], [-5.819, -3.213, 17.458], [-5.818, -9.324, 17.472], [-3.299, -7.778, 17.473], [-3.299, -1.677, 17.466], [-0.793, -0.153, 17.461]]}, "structure_relaxed_in_r2scan": {"lattice_angstrom": [[-5.035, 0.0, 0.0], [-2.518, -10.682, 0.0], [-0.81, 4.622, 34.301]], "species": ["Ti", "Ti", "Ti", "Ti", "Ti", "Ti", "Ti", "Ti", "Ti", "Ti", "Ti", "Ti", "Ti", "Ti", "H", "H", "H", "H", "H", "H", "H", "H", "H", "H", "H", "H", "C", "C", "C", "C", "C", "C", "C", "C", "C", "C", "C", "C", "C", "C", "C", "C", "C", "C", "C", "C", "C", "C", "C", "C", "C", "C", "C", "C", "C", "C", "C", "C", "C", "C", "C", "C", "C", "C", "C", "C", "C", "C", "C", "C", "C", "C", "C", "C", "C", "C", "C", "C", "C", "C", "C", "C", "C", "C", "C", "C", "C", "C", "C", "C", "C", "C", "C", "C", "C", "C", "C", "C", "C", "C", "C", "C", "C", "C", "C", "C", "C", "C", "C", "C", "C", "C", "C", "C", "C", "C", "C", "C", "C", "C", "C", "C", "C", "C", "C", "C", "C", "C", "C", "C", "C", "C", "C", "C", "C", "C", "C", "C", "C", "C", "C", "C", "C", "C", "C", "C", "C", "C", "C", "C", "C", "C", "C", "C", "C", "C", "C", "C", "C", "C", "C", "C", "C", "C", "C", "C", "C", "C", "C", "C", "C", "C", "C", "C", "C", "C", "C", "C", "C", "C", "C", "C", "H", "H", "H", "H", "H", "H", "H", "H", "H", "H", "H", "H", "Ti", "Ti", "Ti", "Ti", "Ti", "Ti", "Ti", "Ti", "Ti", "Ti", "Ti", "Ti", "Ti", "Ti", "Ti", "Ti", "Ti", "Ti", "Ti", "Ti", "Ti", "Ti", "Ti", "Ti", "Ti", "Ti", "Ti", "Ti"], "cartesian_positions_angstrom": [[-6.796, -7.829, -14.322], [-4.264, -6.324, -14.32], [-4.275, -9.387, -14.331], [-4.271, -3.27, -14.329], [-1.768, -1.744, -14.323], [-4.268, -0.2, -14.324], [-1.76, -4.797, -14.316], [-5.008, -7.855, -12.208], [-5.016, -1.735, -12.213], [-5.008, -4.797, -12.208], [-2.501, -6.318, -12.169], [-2.505, -9.354, -12.203], [-2.494, -0.221, -12.194], [-2.501, -3.268, -12.192], [-1.258, -2.093, -9.089], [-5.033, -0.58, -9.081], [-3.781, -2.095, -9.089], [-3.774, -9.223, -9.079], [-6.293, -9.224, -9.08], [-2.519, -4.124, -9.081], [-2.518, -0.578, -9.084], [-6.296, -5.648, -9.078], [-5.037, -4.126, -9.084], [-5.036, -7.688, -9.073], [-3.773, -5.652, -9.076], [-2.517, -7.692, -9.078], [-3.779, -2.684, -8.163], [-1.26, -2.682, -8.164], [-2.518, -10.669, -8.159], [-5.034, -10.663, -8.161], [-6.296, -9.817, -8.158], [-3.773, -9.814, -8.155], [-2.519, -3.533, -8.157], [-6.295, -6.245, -8.158], [-5.036, -7.096, -8.148], [-5.038, -3.534, -8.16], [-3.776, -6.247, -8.154], [-2.517, -7.098, -8.157], [-2.522, -0.893, -6.931], [-3.781, -1.778, -6.931], [-5.039, -0.896, -6.929], [-1.263, -1.777, -6.931], [-5.034, -4.447, -6.932], [-1.257, -5.333, -6.929], [-5.038, -8.016, -6.923], [-6.296, -8.899, -6.934], [-3.779, -8.898, -6.93], [-2.52, -8.015, -6.929], [-2.516, -4.448, -6.932], [-3.775, -5.332, -6.927], [-0.001, -0.001, -5.67], [-5.035, -3.558, -5.667], [-2.518, -0.003, -5.667], [-2.518, -7.121, -5.666], [-5.033, -7.12, -5.662], [-2.518, -3.559, -5.669], [-1.26, -2.667, -5.668], [-3.776, -2.666, -5.666], [-6.293, -6.229, -5.669], [-3.777, -9.793, -5.67], [-3.775, -6.226, -5.666], [-6.294, -9.793, -5.673], [-5.034, -4.449, -4.408], [-5.035, -8.014, -4.405], [-2.515, -8.013, -4.407], [-5.036, -0.886, -4.408], [-2.514, -4.445, -4.409], [-3.775, -8.905, -4.41], [-2.516, -0.891, -4.407], [-3.772, -5.339, -4.405], [-6.293, -8.908, -4.411], [-3.779, -1.779, -4.405], [-1.256, -1.781, -4.406], [-1.258, -5.342, -4.408], [0.0, 0.0, -3.147], [-1.259, -2.67, -3.147], [-2.518, -7.121, -3.147], [-3.777, -9.792, -3.147], [-2.518, 0.0, -3.147], [-3.777, -2.67, -3.147], [-5.036, -7.121, -3.147], [-6.294, -9.792, -3.147], [-5.036, -3.561, -3.147], [-6.294, -6.231, -3.147], [-2.518, -3.561, -3.147], [-3.777, -6.231, -3.147], [-6.294, -8.902, -1.888], [-5.036, -0.89, -1.888], [-1.259, -5.341, -1.888], [-2.518, -8.011, -1.888], [-3.777, -8.902, -1.888], [-2.518, -0.89, -1.888], [-3.777, -5.341, -1.888], [-5.036, -8.011, -1.888], [-3.777, -1.78, -1.888], [-5.036, -4.451, -1.888], [-1.259, -1.78, -1.888], [-2.518, -4.451, -1.888], [-5.036, -7.121, -0.629], [-6.294, -9.792, -0.629], [-5.036, -3.561, -0.629], [-6.294, -6.231, -0.629], [-2.518, -7.121, -0.629], [-3.777, -9.792, -0.629], [-2.518, -3.561, -0.629], [-3.777, -6.231, -0.629], [-2.518, 0.0, -0.629], [-3.777, -2.67, -0.629], [0.0, 0.0, -0.629], [-1.259, -2.67, -0.629], [-3.777, -5.341, 0.629], [-5.036, -8.011, 0.629], [-3.777, -1.78, 0.629], [-5.036, -4.451, 0.629], [-6.294, -5.341, 0.629], [-2.518, -8.011, 0.629], [-1.259, -1.78, 0.629], [-2.518, -4.451, 0.629], [-3.777, -8.902, 0.629], [-2.518, -0.89, 0.629], [-6.294, -8.902, 0.629], [-5.036, -0.89, 0.629], [-2.518, -3.561, 1.888], [-3.777, -6.231, 1.888], [-2.518, 0.0, 1.888], [-3.777, -2.67, 1.888], [-5.036, -3.561, 1.888], [-6.294, -6.231, 1.888], [0.0, 0.0, 1.888], [-1.259, -2.67, 1.888], [-2.518, -7.121, 1.888], [-3.777, -9.792, 1.888], [-5.036, -7.121, 1.888], [-6.294, -9.792, 1.888], [-1.259, -1.78, 3.147], [-2.518, -4.451, 3.147], [-3.777, -8.902, 3.147], [-2.518, -0.89, 3.147], [-3.777, -1.78, 3.147], [-5.036, -4.451, 3.147], [-6.294, -8.902, 3.147], [-5.036, -0.89, 3.147], [-1.259, -5.341, 3.147], [-2.518, -8.011, 3.147], [-3.777, -5.341, 3.147], [-5.036, -8.011, 3.147], [-2.518, -7.123, 4.406], [-6.297, -9.793, 4.404], [-6.295, -6.231, 4.405], [-2.518, -3.561, 4.406], [-3.777, -6.231, 4.404], [-5.038, -3.567, 4.41], [-2.519, -10.687, 4.408], [-5.039, -10.686, 4.408], [-5.036, -7.122, 4.406], [-1.258, -2.67, 4.405], [-3.779, -9.795, 4.403], [-3.78, -2.673, 4.403], [-5.039, -4.457, 5.673], [-2.522, -8.017, 5.666], [-2.52, -4.454, 5.669], [-3.778, -5.34, 5.666], [-1.263, -5.342, 5.668], [-6.294, -8.898, 5.664], [-5.036, -0.898, 5.669], [-5.036, -8.011, 5.67], [-2.521, -0.898, 5.67], [-3.781, -8.903, 5.665], [-1.261, -1.782, 5.671], [-3.779, -1.785, 5.669], [-2.518, -10.67, 6.9], [-5.037, -3.539, 6.897], [-2.516, -3.546, 6.902], [-3.776, -6.244, 6.9], [-3.774, -2.692, 6.903], [-6.297, -6.243, 6.905], [-2.518, -7.1, 6.892], [-6.295, -9.818, 6.888], [-1.261, -2.688, 6.904], [-5.036, -7.094, 6.896], [-5.034, -10.666, 6.898], [-3.775, -9.816, 6.895], [-2.517, -4.134, 7.827], [-3.778, -5.655, 7.824], [-5.036, -4.128, 7.821], [-3.774, -2.103, 7.827], [-6.294, -5.654, 7.829], [-2.514, -0.575, 7.823], [-1.261, -2.099, 7.828], [-6.295, -9.231, 7.814], [-5.037, -0.578, 7.823], [-3.774, -9.228, 7.82], [-2.516, -7.687, 7.816], [-5.037, -7.682, 7.822], [-2.54, -3.226, 10.876], [-2.536, -6.269, 10.896], [-2.541, -0.172, 10.893], [-2.537, -9.322, 10.892], [-5.063, -1.686, 10.886], [-5.061, -7.802, 10.891], [-5.059, -4.75, 10.901], [-3.276, -4.742, 13.017], [-0.768, -3.216, 13.006], [-3.281, -1.704, 13.005], [-0.761, -0.166, 13.017], [-3.28, -7.8, 13.01], [-5.794, -6.278, 13.017], [-5.8, -9.328, 13.014], [-2.553, -6.285, 15.373], [-5.075, -4.741, 15.374], [-2.543, -3.215, 15.374], [-2.552, -9.318, 15.379], [-5.057, -7.802, 15.372], [-5.063, -1.704, 15.372], [-2.555, -0.178, 15.372], [-5.816, -6.282, 17.602], [-3.294, -4.743, 17.602], [-5.817, -3.22, 17.612], [-5.81, -9.325, 17.606], [-3.303, -7.795, 17.616], [-3.302, -1.694, 17.611], [-0.782, -0.178, 17.605]]}}, {"contact_face": "(0001)", "contact_strains_percent": [-0.9, -2.9], "area_angstrom2": 35.9, "formula": "C120H16Ti30", "electron_barrier_eV": 4.85, "hole_barrier_eV": 0.45, "interface_energy_J_per_m2": 1.34, "k_mesh": [6, 4, 1], "largest_force_eV_per_angstrom": 0.169, "relaxation_settled": true, "thickest_mixed_layer_angstrom": 0.0, "contact_atoms": 30, "contact_atoms_over_3.6_angstrom_from_the_semiconductors": 30, "structure_from_the_learned_potential": {"lattice_angstrom": [[-5.035, 0.0, 0.0], [-2.518, -7.121, 0.0], [1.601, 3.583, 37.244]], "species": ["Ti", "Ti", "Ti", "Ti", "Ti", "Ti", "Ti", "Ti", "Ti", "Ti", "H", "H", "H", "H", "H", "H", "H", "H", "C", "C", "C", "C", "C", "C", "C", "C", "C", "C", "C", "C", "C", "C", "C", "C", "C", "C", "C", "C", "C", "C", "C", "C", "C", "C", "C", "C", "C", "C", "C", "C", "C", "C", "C", "C", "C", "C", "C", "C", "C", "C", "C", "C", "C", "C", "C", "C", "C", "C", "C", "C", "C", "C", "C", "C", "C", "C", "C", "C", "C", "C", "C", "C", "C", "C", "C", "C", "C", "C", "C", "C", "C", "C", "C", "C", "C", "C", "C", "C", "C", "C", "C", "C", "C", "C", "C", "C", "C", "C", "C", "C", "C", "C", "C", "C", "C", "C", "C", "C", "C", "C", "C", "C", "C", "C", "C", "C", "C", "C", "C", "C", "C", "C", "C", "C", "C", "C", "C", "C", "H", "H", "H", "H", "H", "H", "H", "H", "Ti", "Ti", "Ti", "Ti", "Ti", "Ti", "Ti", "Ti", "Ti", "Ti", "Ti", "Ti", "Ti", "Ti", "Ti", "Ti", "Ti", "Ti", "Ti", "Ti"], "cartesian_positions_angstrom": [[-5.387, -1.126, -14.42], [-5.388, -3.98, -14.431], [-2.877, -2.557, -14.421], [-2.874, -5.404, -14.414], [-5.384, -6.832, -14.417], [-1.233, -2.557, -12.218], [-6.265, -5.401, -12.214], [-3.752, -1.129, -12.2], [-3.76, -3.979, -12.201], [-3.751, -6.832, -12.181], [-6.308, -5.663, -9.073], [-1.265, -2.091, -9.072], [-5.046, -0.573, -9.07], [-5.031, -4.136, -9.068], [-3.777, -2.091, -9.064], [-2.51, -0.573, -9.077], [-2.518, -4.132, -9.065], [-3.783, -5.655, -9.066], [-6.299, -6.253, -8.147], [-1.265, -2.688, -8.149], [-7.558, -7.102, -8.146], [-3.78, -2.687, -8.143], [-5.038, -3.541, -8.146], [-2.524, -3.539, -8.144], [-3.779, -6.25, -8.144], [-5.036, -7.106, -8.151], [-5.042, -0.894, -6.92], [-6.298, -5.339, -6.92], [-3.778, -5.34, -6.918], [-3.78, -1.772, -6.917], [-1.262, -1.779, -6.92], [-2.521, -4.456, -6.92], [-2.518, -0.894, -6.92], [-5.036, -4.46, -6.923], [-0.001, -0.003, -5.66], [-5.038, -7.124, -5.661], [-3.778, -6.232, -5.661], [-3.779, -2.669, -5.659], [-1.26, -2.673, -5.661], [-6.296, -6.231, -5.661], [-2.521, -3.564, -5.659], [-5.036, -3.567, -5.664], [-3.778, -1.78, -4.402], [-1.259, -1.782, -4.403], [-5.036, -0.891, -4.402], [-2.518, -0.891, -4.403], [-3.777, -5.345, -4.404], [-2.519, -4.454, -4.402], [-5.036, -4.454, -4.402], [-6.296, -5.344, -4.404], [-5.036, -3.561, -3.147], [-6.294, -6.231, -3.147], [-2.518, -3.561, -3.147], [-3.777, -6.231, -3.147], [-2.518, 0.0, -3.147], [-3.777, -2.67, -3.147], [0.0, 0.0, -3.147], [-1.259, -2.67, -3.147], [-3.777, -1.78, -1.888], [-5.036, -4.451, -1.888], [-1.259, -1.78, -1.888], [-2.518, -4.451, -1.888], [-3.777, -5.341, -1.888], [-2.518, -0.89, -1.888], [-6.294, -5.341, -1.888], [-5.036, -0.89, -1.888], [-2.518, 0.0, -0.629], [-3.777, -2.67, -0.629], [0.0, 0.0, -0.629], [-1.259, -2.67, -0.629], [-2.518, -3.561, -0.629], [-3.777, -6.231, -0.629], [-5.036, -3.561, -0.629], [-6.294, -6.231, -0.629], [-3.777, -5.341, 0.629], [-2.518, -0.89, 0.629], [-6.294, -5.341, 0.629], [-5.036, -0.89, 0.629], [-1.259, -1.78, 0.629], [-2.518, -4.451, 0.629], [-3.777, -1.78, 0.629], [-5.036, -4.451, 0.629], [-2.518, -3.561, 1.888], [-3.777, -6.231, 1.888], [-5.036, -3.561, 1.888], [-6.294, -6.231, 1.888], [0.0, 0.0, 1.888], [-1.259, -2.67, 1.888], [-2.518, 0.0, 1.888], [-3.777, -2.67, 1.888], [-1.259, -1.78, 3.147], [-2.518, -4.451, 3.147], [-3.777, -1.78, 3.147], [-5.036, -4.451, 3.147], [-6.294, -5.341, 3.147], [-5.036, -0.89, 3.147], [-3.777, -5.341, 3.147], [-2.518, -0.89, 3.147], [-3.776, -2.672, 4.408], [-5.036, -3.562, 4.402], [-2.517, -3.563, 4.405], [-7.553, -7.124, 4.407], [-5.038, -7.123, 4.402], [-3.778, -6.232, 4.406], [-1.259, -2.672, 4.401], [-6.296, -6.23, 4.405], [-3.78, -5.337, 5.662], [-3.779, -1.778, 5.664], [-5.035, -0.891, 5.662], [-2.52, -4.452, 5.661], [-2.519, -0.891, 5.66], [-5.04, -4.449, 5.66], [-1.258, -1.78, 5.66], [-6.297, -5.34, 5.66], [-3.776, -6.231, 6.917], [-3.783, -2.671, 6.92], [-2.522, -3.561, 6.918], [-6.295, -6.227, 6.916], [-5.039, -3.563, 6.918], [-2.518, 0.002, 6.916], [-5.034, 0.0, 6.916], [-1.261, -2.673, 6.916], [-3.776, -5.339, 8.177], [-2.52, -4.453, 8.178], [-5.035, -4.456, 8.175], [-2.518, -0.894, 8.173], [-6.296, -5.337, 8.177], [-1.264, -1.779, 8.173], [-3.779, -1.774, 8.179], [-5.042, -0.895, 8.175], [-2.519, -3.539, 9.404], [-5.038, -3.545, 9.408], [-5.039, -7.105, 9.405], [-3.78, -2.691, 9.406], [-1.261, -2.69, 9.404], [-6.299, -6.251, 9.403], [-2.521, -7.101, 9.401], [-3.779, -6.252, 9.402], [-5.036, -4.134, 10.333], [-2.526, -0.582, 10.324], [-2.511, -4.126, 10.331], [-3.779, -5.658, 10.325], [-6.298, -5.66, 10.326], [-5.044, -0.574, 10.321], [-1.256, -2.099, 10.328], [-3.78, -2.096, 10.328], [-3.805, -3.254, 13.398], [-3.8, -0.403, 13.416], [-6.323, -4.674, 13.419], [-3.805, -6.099, 13.43], [-1.29, -1.823, 13.431], [-2.172, -3.245, 15.63], [-4.682, -1.819, 15.628], [-4.686, -4.661, 15.631], [-7.198, -6.093, 15.633], [-2.168, -0.393, 15.639], [-3.797, -6.089, 18.057], [-6.314, -4.666, 18.056], [-3.796, -3.241, 18.055], [-1.278, -1.819, 18.056], [-3.798, -0.395, 18.056], [-7.192, -6.088, 20.394], [-4.675, -4.666, 20.396], [-2.158, -3.24, 20.398], [-4.676, -1.819, 20.395], [-2.154, -0.394, 20.395]]}, "structure_relaxed_in_r2scan": {"lattice_angstrom": [[-5.035, 0.0, 0.0], [-2.518, -7.121, 0.0], [1.599, 3.586, 37.278]], "species": ["Ti", "Ti", "Ti", "Ti", "Ti", "Ti", "Ti", "Ti", "Ti", "Ti", "H", "H", "H", "H", "H", "H", "H", "H", "C", "C", "C", "C", "C", "C", "C", "C", "C", "C", "C", "C", "C", "C", "C", "C", "C", "C", "C", "C", "C", "C", "C", "C", "C", "C", "C", "C", "C", "C", "C", "C", "C", "C", "C", "C", "C", "C", "C", "C", "C", "C", "C", "C", "C", "C", "C", "C", "C", "C", "C", "C", "C", "C", "C", "C", "C", "C", "C", "C", "C", "C", "C", "C", "C", "C", "C", "C", "C", "C", "C", "C", "C", "C", "C", "C", "C", "C", "C", "C", "C", "C", "C", "C", "C", "C", "C", "C", "C", "C", "C", "C", "C", "C", "C", "C", "C", "C", "C", "C", "C", "C", "C", "C", "C", "C", "C", "C", "C", "C", "C", "C", "C", "C", "C", "C", "C", "C", "C", "C", "H", "H", "H", "H", "H", "H", "H", "H", "Ti", "Ti", "Ti", "Ti", "Ti", "Ti", "Ti", "Ti", "Ti", "Ti", "Ti", "Ti", "Ti", "Ti", "Ti", "Ti", "Ti", "Ti", "Ti", "Ti"], "cartesian_positions_angstrom": [[-5.391, -1.132, -14.47], [-5.389, -3.984, -14.476], [-2.876, -2.567, -14.47], [-2.878, -5.413, -14.469], [-5.384, -6.839, -14.472], [-1.22, -2.556, -12.283], [-6.255, -5.404, -12.29], [-3.737, -1.132, -12.28], [-3.741, -3.983, -12.272], [-3.737, -6.83, -12.263], [-6.287, -5.664, -9.079], [-1.262, -2.101, -9.079], [-5.033, -0.565, -9.084], [-5.042, -4.128, -9.078], [-3.781, -2.103, -9.079], [-2.517, -0.565, -9.08], [-2.52, -4.131, -9.078], [-3.773, -5.664, -9.086], [-6.291, -6.248, -8.152], [-1.259, -2.69, -8.156], [-7.551, -7.1, -8.159], [-3.778, -2.69, -8.154], [-5.036, -3.542, -8.154], [-2.518, -3.544, -8.154], [-3.776, -6.247, -8.158], [-5.033, -7.099, -8.156], [-5.036, -0.89, -6.927], [-6.292, -5.338, -6.922], [-3.774, -5.339, -6.924], [-3.776, -1.775, -6.927], [-1.258, -1.776, -6.928], [-2.516, -4.453, -6.923], [-2.519, -0.889, -6.926], [-5.035, -4.453, -6.924], [0.001, -0.001, -5.665], [-5.035, -7.119, -5.663], [-3.777, -6.234, -5.663], [-3.779, -2.666, -5.664], [-1.26, -2.669, -5.665], [-6.296, -6.232, -5.662], [-2.519, -3.561, -5.661], [-5.036, -3.562, -5.66], [-3.776, -1.779, -4.404], [-1.26, -1.781, -4.406], [-5.038, -0.89, -4.407], [-2.518, -0.889, -4.407], [-3.778, -5.343, -4.408], [-2.521, -4.452, -4.403], [-5.037, -4.452, -4.404], [-6.295, -5.34, -4.405], [-5.036, -3.561, -3.147], [-6.294, -6.231, -3.147], [-2.518, -3.561, -3.147], [-3.777, -6.231, -3.147], [-2.518, 0.0, -3.147], [-3.777, -2.67, -3.147], [0.0, 0.0, -3.147], [-1.259, -2.67, -3.147], [-3.777, -1.78, -1.888], [-5.036, -4.451, -1.888], [-1.259, -1.78, -1.888], [-2.518, -4.451, -1.888], [-3.777, -5.341, -1.888], [-2.518, -0.89, -1.888], [-6.294, -5.341, -1.888], [-5.036, -0.89, -1.888], [-2.518, 0.0, -0.629], [-3.777, -2.67, -0.629], [0.0, 0.0, -0.629], [-1.259, -2.67, -0.629], [-2.518, -3.561, -0.629], [-3.777, -6.231, -0.629], [-5.036, -3.561, -0.629], [-6.294, -6.231, -0.629], [-3.777, -5.341, 0.629], [-2.518, -0.89, 0.629], [-6.294, -5.341, 0.629], [-5.036, -0.89, 0.629], [-1.259, -1.78, 0.629], [-2.518, -4.451, 0.629], [-3.777, -1.78, 0.629], [-5.036, -4.451, 0.629], [-2.518, -3.561, 1.888], [-3.777, -6.231, 1.888], [-5.036, -3.561, 1.888], [-6.294, -6.231, 1.888], [0.0, 0.0, 1.888], [-1.259, -2.67, 1.888], [-2.518, 0.0, 1.888], [-3.777, -2.67, 1.888], [-1.259, -1.78, 3.147], [-2.518, -4.451, 3.147], [-3.777, -1.78, 3.147], [-5.036, -4.451, 3.147], [-6.294, -5.341, 3.147], [-5.036, -0.89, 3.147], [-3.777, -5.341, 3.147], [-2.518, -0.89, 3.147], [-3.777, -2.67, 4.405], [-5.034, -3.558, 4.402], [-2.519, -3.559, 4.404], [-7.551, -7.121, 4.405], [-5.033, -7.12, 4.404], [-3.775, -6.234, 4.402], [-1.26, -2.674, 4.403], [-6.294, -6.233, 4.404], [-3.777, -5.342, 5.658], [-3.773, -1.782, 5.662], [-5.034, -0.892, 5.66], [-2.52, -4.452, 5.658], [-2.515, -0.891, 5.66], [-5.037, -4.451, 5.658], [-1.256, -1.782, 5.659], [-6.295, -5.341, 5.662], [-3.775, -6.233, 6.916], [-3.779, -2.674, 6.917], [-2.517, -3.563, 6.915], [-6.292, -6.235, 6.916], [-5.039, -3.563, 6.916], [-2.515, -0.002, 6.917], [-5.033, -0.003, 6.917], [-1.261, -2.671, 6.915], [-3.775, -5.339, 8.178], [-2.515, -4.459, 8.176], [-5.035, -4.457, 8.176], [-2.52, -0.897, 8.176], [-6.291, -5.342, 8.176], [-1.26, -1.78, 8.178], [-3.778, -1.78, 8.178], [-5.038, -0.897, 8.177], [-2.519, -3.545, 9.403], [-5.034, -3.544, 9.403], [-5.038, -7.104, 9.403], [-3.777, -2.691, 9.406], [-1.259, -2.694, 9.406], [-6.298, -6.253, 9.404], [-2.52, -7.105, 9.404], [-3.78, -6.252, 9.406], [-5.039, -4.134, 10.325], [-2.519, -0.571, 10.326], [-2.522, -4.134, 10.326], [-3.783, -5.661, 10.329], [-6.296, -5.667, 10.329], [-5.038, -0.571, 10.328], [-1.26, -2.104, 10.328], [-3.777, -2.107, 10.333], [-3.816, -3.252, 13.453], [-3.812, -0.404, 13.461], [-6.333, -4.675, 13.473], [-3.815, -6.098, 13.476], [-1.3, -1.826, 13.482], [-2.168, -3.248, 15.662], [-4.673, -1.821, 15.657], [-4.678, -4.661, 15.661], [-7.193, -6.097, 15.661], [-2.164, -0.392, 15.666], [-3.79, -6.094, 18.08], [-6.308, -4.673, 18.079], [-3.791, -3.247, 18.079], [-1.271, -1.824, 18.078], [-3.792, -0.401, 18.08], [-7.194, -6.09, 20.384], [-4.676, -4.669, 20.386], [-2.158, -3.242, 20.384], [-4.678, -1.82, 20.385], [-2.156, -0.396, 20.384]]}}, {"contact_face": "(0001)", "contact_strains_percent": [6.2, -5.7], "area_angstrom2": 44.8, "formula": "C140H20Ti36", "electron_barrier_eV": 4.89, "hole_barrier_eV": 0.41, "interface_energy_J_per_m2": 1.27, "k_mesh": [4, 4, 1], "largest_force_eV_per_angstrom": 0.236, "relaxation_settled": true, "thickest_mixed_layer_angstrom": 0.0, "contact_atoms": 36, "contact_atoms_over_3.6_angstrom_from_the_semiconductors": 36, "structure_from_the_learned_potential": {"lattice_angstrom": [[-5.035, 3.561, 0.0], [-2.518, -7.121, 0.0], [-1.783, -3.098, 35.464]], "species": ["Ti", "Ti", "Ti", "Ti", "Ti", "Ti", "Ti", "Ti", "Ti", "Ti", "Ti", "Ti", "H", "H", "H", "H", "H", "H", "H", "H", "H", "H", "C", "C", "C", "C", "C", "C", "C", "C", "C", "C", "C", "C", "C", "C", "C", "C", "C", "C", "C", "C", "C", "C", "C", "C", "C", "C", "C", "C", "C", "C", "C", "C", "C", "C", "C", "C", "C", "C", "C", "C", "C", "C", "C", "C", "C", "C", "C", "C", "C", "C", "C", "C", "C", "C", "C", "C", "C", "C", "C", "C", "C", "C", "C", "C", "C", "C", "C", "C", "C", "C", "C", "C", "C", "C", "C", "C", "C", "C", "C", "C", "C", "C", "C", "C", "C", "C", "C", "C", "C", "C", "C", "C", "C", "C", "C", "C", "C", "C", "C", "C", "C", "C", "C", "C", "C", "C", "C", "C", "C", "C", "C", "C", "C", "C", "C", "C", "C", "C", "C", "C", "C", "C", "C", "C", "C", "C", "C", "C", "C", "C", "C", "C", "C", "C", "C", "C", "C", "C", "C", "C", "H", "H", "H", "H", "H", "H", "H", "H", "H", "H", "Ti", "Ti", "Ti", "Ti", "Ti", "Ti", "Ti", "Ti", "Ti", "Ti", "Ti", "Ti", "Ti", "Ti", "Ti", "Ti", "Ti", "Ti", "Ti", "Ti", "Ti", "Ti", "Ti", "Ti"], "cartesian_positions_angstrom": [[-4.445, 0.787, -14.294], [-1.943, -3.951, -14.303], [-6.976, -3.367, -14.29], [-1.94, -0.974, -14.288], [-4.444, -2.183, -14.27], [-4.446, -5.146, -14.258], [-1.134, -2.388, -12.159], [-6.186, -1.787, -12.146], [-3.65, -0.594, -12.122], [-3.666, 2.37, -12.126], [-3.637, -3.573, -12.11], [-1.126, 0.571, -12.099], [-5.039, 2.992, -9.074], [-2.516, -4.126, -9.077], [-5.035, -4.126, -9.078], [-1.264, -2.093, -9.076], [-3.772, -2.104, -9.074], [-3.774, -5.655, -9.071], [-5.04, -0.57, -9.07], [-3.773, 1.468, -9.073], [-6.296, -2.098, -9.072], [-2.518, -0.573, -9.074], [-2.52, -7.101, -8.148], [-3.776, -2.69, -8.145], [-2.517, -3.54, -8.15], [-5.036, -3.54, -8.149], [-2.52, 0.02, -8.15], [-1.261, 0.872, -8.147], [-1.259, -2.686, -8.151], [-5.036, 0.022, -8.147], [-3.777, 0.875, -8.15], [-6.295, -2.691, -8.148], [-2.52, -0.893, -6.923], [-1.26, -1.773, -6.922], [-5.034, 2.666, -6.921], [-5.034, -4.453, -6.92], [-3.776, -1.778, -6.92], [-6.29, -1.777, -6.918], [-3.774, 1.786, -6.921], [-2.513, -4.454, -6.922], [-3.774, -5.334, -6.921], [-5.033, -0.892, -6.921], [-5.032, -3.561, -5.659], [-3.774, -2.671, -5.662], [-2.514, 0.002, -5.664], [-1.255, -2.668, -5.663], [-6.29, -2.67, -5.658], [-7.548, -3.56, -5.663], [-1.254, 0.89, -5.664], [-3.773, 0.891, -5.662], [-2.513, -3.558, -5.663], [-5.032, 0.002, -5.663], [-5.033, -4.453, -4.402], [-3.773, -1.783, -4.405], [-2.517, -0.888, -4.405], [-5.034, 2.67, -4.405], [-3.775, 1.78, -4.403], [-2.517, -4.45, -4.406], [-1.259, -1.78, -4.403], [-6.292, -1.777, -4.401], [-3.774, -5.343, -4.404], [-5.031, -0.889, -4.404], [-2.518, 0.0, -3.147], [-3.777, -2.67, -3.147], [-5.036, -3.561, -3.147], [-3.777, 0.89, -3.147], [0.0, 0.0, -3.147], [-1.259, -2.67, -3.147], [-2.518, -3.561, -3.147], [-1.259, 0.89, -3.147], [-5.036, 0.0, -3.147], [-6.294, -2.67, -3.147], [-3.777, -5.341, -1.888], [-2.518, -0.89, -1.888], [-3.777, -1.78, -1.888], [-5.036, -4.451, -1.888], [-6.294, -1.78, -1.888], [-5.036, 2.67, -1.888], [-1.259, -1.78, -1.888], [-2.518, -4.451, -1.888], [-3.777, 1.78, -1.888], [-5.036, -0.89, -1.888], [-2.518, -3.561, -0.629], [-1.259, 0.89, -0.629], [-2.518, 0.0, -0.629], [-3.777, -2.67, -0.629], [-5.036, 0.0, -0.629], [-6.294, -2.67, -0.629], [0.0, 0.0, -0.629], [-1.259, -2.67, -0.629], [-5.036, -3.561, -0.629], [-3.777, 0.89, -0.629], [-1.259, -1.78, 0.629], [-2.518, -4.451, 0.629], [-3.777, -5.341, 0.629], [-2.518, -0.89, 0.629], [-3.777, 1.78, 0.629], [-5.036, -0.89, 0.629], [-6.294, -1.78, 0.629], [-5.036, 2.67, 0.629], [-3.777, -1.78, 0.629], [-5.036, -4.451, 0.629], [0.0, 0.0, 1.888], [-1.259, -2.67, 1.888], [-2.518, -3.561, 1.888], [-1.259, 0.89, 1.888], [-5.036, -3.561, 1.888], [-3.777, 0.89, 1.888], [-5.036, 0.0, 1.888], [-6.294, -2.67, 1.888], [-2.518, 0.0, 1.888], [-3.777, -2.67, 1.888], [-6.294, -1.78, 3.147], [-5.036, 2.67, 3.147], [-1.259, -1.78, 3.147], [-2.518, -4.451, 3.147], [-3.777, -1.78, 3.147], [-5.036, -4.451, 3.147], [-3.777, 1.78, 3.147], [-5.036, -0.89, 3.147], [-3.777, -5.341, 3.147], [-2.518, -0.89, 3.147], [-5.034, 0.002, 4.402], [-2.515, -0.001, 4.404], [-2.515, -7.122, 4.406], [-2.515, -3.559, 4.401], [-1.257, 0.89, 4.404], [-3.773, -2.669, 4.406], [-1.258, -2.667, 4.407], [-5.032, -3.561, 4.404], [-6.291, -2.671, 4.404], [-3.774, 0.89, 4.406], [-2.512, -4.448, 5.66], [-5.033, -0.886, 5.663], [-3.774, -1.775, 5.662], [-2.515, -0.887, 5.664], [-5.031, -4.449, 5.664], [-3.772, -5.338, 5.661], [-1.255, -1.775, 5.664], [-5.03, 2.672, 5.667], [-6.29, -1.779, 5.661], [-3.771, 1.783, 5.663], [-2.516, -3.554, 6.921], [-1.258, -2.671, 6.922], [-2.513, 0.009, 6.922], [-3.775, -2.672, 6.92], [-3.773, 0.889, 6.922], [-1.252, 0.889, 6.921], [-5.032, 0.008, 6.921], [-5.033, -3.553, 6.922], [-7.545, -3.552, 6.925], [-6.288, -2.669, 6.923], [-2.516, -0.907, 8.149], [-1.257, -1.756, 8.149], [-3.77, 1.805, 8.148], [-3.77, -5.321, 8.152], [-5.032, 2.652, 8.149], [-2.513, -4.467, 8.15], [-6.288, -1.758, 8.152], [-5.028, -4.468, 8.149], [-3.775, -1.757, 8.148], [-5.031, -0.904, 8.15], [-2.516, -0.317, 9.076], [-2.515, -3.866, 9.069], [-3.774, 1.206, 9.072], [-1.261, -2.345, 9.077], [-6.287, -2.352, 9.079], [-5.033, -3.874, 9.074], [-5.032, 3.246, 9.072], [-3.769, -5.908, 9.08], [-3.774, -2.348, 9.075], [-5.028, -0.311, 9.075], [-3.848, -0.997, 11.954], [-3.843, 1.976, 11.952], [-3.845, -3.974, 11.959], [-1.311, 0.178, 11.978], [-1.304, -2.793, 12.004], [-6.352, -2.192, 12.004], [-3.041, -2.374, 14.115], [-3.038, 0.586, 14.111], [-3.038, -5.339, 14.132], [-0.507, -1.192, 14.139], [-5.541, -3.588, 14.138], [-5.535, -0.616, 14.154], [-3.763, 1.905, 16.512], [-1.255, 0.144, 16.522], [-1.259, -2.826, 16.525], [-6.29, -2.242, 16.52], [-3.755, -1.057, 16.517], [-3.761, -4.013, 16.519], [-5.501, -3.644, 18.785], [-2.978, -5.411, 18.786], [-5.49, 2.296, 18.781], [-5.492, -0.675, 18.784], [-2.99, 0.521, 18.79], [-2.986, -2.439, 18.796]]}, "structure_relaxed_in_r2scan": {"lattice_angstrom": [[-5.035, 3.561, 0.0], [-2.518, -7.121, 0.0], [-1.818, -3.174, 35.818]], "species": ["Ti", "Ti", "Ti", "Ti", "Ti", "Ti", "Ti", "Ti", "Ti", "Ti", "Ti", "Ti", "H", "H", "H", "H", "H", "H", "H", "H", "H", "H", "C", "C", "C", "C", "C", "C", "C", "C", "C", "C", "C", "C", "C", "C", "C", "C", "C", "C", "C", "C", "C", "C", "C", "C", "C", "C", "C", "C", "C", "C", "C", "C", "C", "C", "C", "C", "C", "C", "C", "C", "C", "C", "C", "C", "C", "C", "C", "C", "C", "C", "C", "C", "C", "C", "C", "C", "C", "C", "C", "C", "C", "C", "C", "C", "C", "C", "C", "C", "C", "C", "C", "C", "C", "C", "C", "C", "C", "C", "C", "C", "C", "C", "C", "C", "C", "C", "C", "C", "C", "C", "C", "C", "C", "C", "C", "C", "C", "C", "C", "C", "C", "C", "C", "C", "C", "C", "C", "C", "C", "C", "C", "C", "C", "C", "C", "C", "C", "C", "C", "C", "C", "C", "C", "C", "C", "C", "C", "C", "C", "C", "C", "C", "C", "C", "C", "C", "C", "C", "C", "C", "H", "H", "H", "H", "H", "H", "H", "H", "H", "H", "Ti", "Ti", "Ti", "Ti", "Ti", "Ti", "Ti", "Ti", "Ti", "Ti", "Ti", "Ti", "Ti", "Ti", "Ti", "Ti", "Ti", "Ti", "Ti", "Ti", "Ti", "Ti", "Ti", "Ti"], "cartesian_positions_angstrom": [[-4.446, 0.78, -14.482], [-1.946, -3.901, -14.517], [-6.983, -3.332, -14.522], [-1.912, -0.96, -14.46], [-4.429, -2.211, -14.42], [-4.403, -5.167, -14.406], [-1.11, -2.413, -12.336], [-6.187, -1.781, -12.389], [-3.618, -0.614, -12.332], [-3.647, 2.377, -12.386], [-3.584, -3.631, -12.274], [-1.062, 0.505, -12.261], [-5.034, 2.991, -9.068], [-2.514, -4.135, -9.068], [-5.04, -4.134, -9.068], [-1.255, -2.103, -9.074], [-3.773, -2.099, -9.069], [-3.768, -5.659, -9.066], [-5.043, -0.577, -9.065], [-3.771, 1.464, -9.067], [-6.298, -2.096, -9.068], [-2.522, -0.575, -9.069], [-2.516, -7.1, -8.147], [-3.776, -2.691, -8.148], [-2.516, -3.542, -8.148], [-5.037, -3.543, -8.146], [-2.519, 0.018, -8.148], [-1.259, 0.87, -8.145], [-1.258, -2.689, -8.15], [-5.034, 0.02, -8.148], [-3.775, 0.874, -8.147], [-6.294, -2.688, -8.148], [-2.518, -0.895, -6.921], [-1.259, -1.776, -6.922], [-5.035, 2.666, -6.92], [-5.037, -4.454, -6.917], [-3.776, -1.777, -6.92], [-6.292, -1.775, -6.921], [-3.777, 1.784, -6.919], [-2.517, -4.457, -6.92], [-3.779, -5.336, -6.918], [-5.034, -0.893, -6.92], [-5.037, -3.563, -5.656], [-3.778, -2.672, -5.659], [-2.518, -0.0, -5.662], [-1.26, -2.672, -5.664], [-6.293, -2.67, -5.661], [-7.554, -3.558, -5.661], [-1.261, 0.89, -5.658], [-3.776, 0.89, -5.658], [-2.519, -3.562, -5.659], [-5.035, 0.001, -5.659], [-5.036, -4.45, -4.401], [-3.779, -1.781, -4.403], [-2.52, -0.89, -4.406], [-5.032, 2.67, -4.405], [-3.774, 1.781, -4.403], [-2.519, -4.451, -4.403], [-1.259, -1.779, -4.408], [-6.296, -1.78, -4.405], [-3.778, -5.339, -4.403], [-5.036, -0.891, -4.404], [-2.518, 0.0, -3.147], [-3.777, -2.67, -3.147], [-5.036, -3.561, -3.147], [-3.777, 0.89, -3.147], [0.0, 0.0, -3.147], [-1.259, -2.67, -3.147], [-2.518, -3.561, -3.147], [-1.259, 0.89, -3.147], [-5.036, 0.0, -3.147], [-6.294, -2.67, -3.147], [-3.777, -5.341, -1.888], [-2.518, -0.89, -1.888], [-3.777, -1.78, -1.888], [-5.036, -4.451, -1.888], [-6.294, -1.78, -1.888], [-5.036, 2.67, -1.888], [-1.259, -1.78, -1.888], [-2.518, -4.451, -1.888], [-3.777, 1.78, -1.888], [-5.036, -0.89, -1.888], [-2.518, -3.561, -0.629], [-1.259, 0.89, -0.629], [-2.518, 0.0, -0.629], [-3.777, -2.67, -0.629], [-5.036, 0.0, -0.629], [-6.294, -2.67, -0.629], [0.0, 0.0, -0.629], [-1.259, -2.67, -0.629], [-5.036, -3.561, -0.629], [-3.777, 0.89, -0.629], [-1.259, -1.78, 0.629], [-2.518, -4.451, 0.629], [-3.777, -5.341, 0.629], [-2.518, -0.89, 0.629], [-3.777, 1.78, 0.629], [-5.036, -0.89, 0.629], [-6.294, -1.78, 0.629], [-5.036, 2.67, 0.629], [-3.777, -1.78, 0.629], [-5.036, -4.451, 0.629], [0.0, 0.0, 1.888], [-1.259, -2.67, 1.888], [-2.518, -3.561, 1.888], [-1.259, 0.89, 1.888], [-5.036, -3.561, 1.888], [-3.777, 0.89, 1.888], [-5.036, 0.0, 1.888], [-6.294, -2.67, 1.888], [-2.518, 0.0, 1.888], [-3.777, -2.67, 1.888], [-6.294, -1.78, 3.147], [-5.036, 2.67, 3.147], [-1.259, -1.78, 3.147], [-2.518, -4.451, 3.147], [-3.777, -1.78, 3.147], [-5.036, -4.451, 3.147], [-3.777, 1.78, 3.147], [-5.036, -0.89, 3.147], [-3.777, -5.341, 3.147], [-2.518, -0.89, 3.147], [-5.035, 0.005, 4.404], [-2.518, 0.004, 4.404], [-2.518, -7.12, 4.405], [-2.516, -3.56, 4.404], [-1.258, 0.891, 4.406], [-3.777, -2.671, 4.402], [-1.259, -2.668, 4.405], [-5.035, -3.562, 4.407], [-6.293, -2.672, 4.403], [-3.776, 0.893, 4.403], [-2.519, -4.449, 5.665], [-5.033, -0.885, 5.661], [-3.778, -1.78, 5.658], [-2.515, -0.89, 5.66], [-5.034, -4.452, 5.662], [-3.776, -5.342, 5.661], [-1.257, -1.781, 5.661], [-5.037, 2.672, 5.663], [-6.291, -1.775, 5.657], [-3.778, 1.781, 5.66], [-2.516, -3.555, 6.926], [-1.256, -2.674, 6.92], [-2.515, 0.003, 6.923], [-3.777, -2.674, 6.92], [-3.774, 0.887, 6.922], [-1.258, 0.888, 6.922], [-5.033, 0.008, 6.92], [-5.037, -3.56, 6.925], [-7.552, -3.552, 6.921], [-6.292, -2.671, 6.918], [-2.517, -0.914, 8.148], [-1.256, -1.76, 8.147], [-3.779, 1.797, 8.153], [-3.774, -5.322, 8.151], [-5.036, 2.654, 8.147], [-2.517, -4.469, 8.152], [-6.294, -1.756, 8.146], [-5.035, -4.468, 8.158], [-3.78, -1.761, 8.149], [-5.037, -0.906, 8.145], [-2.51, -0.322, 9.071], [-2.51, -3.888, 9.079], [-3.785, 1.203, 9.075], [-1.248, -2.348, 9.07], [-6.293, -2.355, 9.062], [-5.036, -3.868, 9.076], [-5.044, 3.241, 9.071], [-3.768, -5.912, 9.073], [-3.784, -2.349, 9.074], [-5.043, -0.316, 9.068], [-3.902, -0.869, 12.058], [-3.877, 2.092, 12.093], [-3.847, -3.903, 12.149], [-1.308, 0.19, 12.247], [-1.246, -2.775, 12.286], [-6.319, -2.161, 12.235], [-3.032, -2.298, 14.225], [-3.068, 0.614, 14.239], [-3.001, -5.29, 14.302], [-0.438, -1.192, 14.378], [-5.499, -3.629, 14.342], [-5.468, -0.67, 14.393], [-3.782, 1.856, 16.703], [-1.313, 0.175, 16.698], [-1.305, -2.847, 16.711], [-6.328, -2.294, 16.719], [-3.74, -1.102, 16.7], [-3.771, -4.006, 16.712], [-5.465, -3.718, 18.948], [-2.954, -5.431, 18.949], [-5.466, 2.283, 18.927], [-5.45, -0.727, 18.932], [-2.988, 0.474, 18.956], [-2.975, -2.468, 18.966]]}}], "notes_on_the_results": {"notes": ["at hole barriers under 0.59 eV the Fermi level is inside r²SCAN's own valence band, whose holes may hold the barrier up"]}, "run_times": ["structure search with the learned potential PET-MAD, 4 runs (120 to 222 atoms): 1,127 to 2,078 s each on 16 vCPUs (AMD EPYC).", "r²SCAN relaxation in our DFT code, 3 runs (166 to 222 atoms): 215 to 814 s each on 16 vCPUs (AMD EPYC, Intel Xeon).", "r²SCAN single point in our DFT code, 3 runs (166 to 222 atoms): 443 to 1,553 s each on 16 vCPUs (AMD EPYC, Intel Xeon)."]}